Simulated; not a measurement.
{"formula": "Na2PtSe2", "space_group": "Cmc2_1", "property": "point defect", "of": {"defect": "As on Se's site", "site": ["Se", "4a", 0, 0.2225, 0.503]}, "method": {"name": "DD-RSH-CAM supercell at one k-point, with the atoms held where r²SCAN left them after a search in PBEsol, and corrected for its size", "program": "VASP 6.6.1, with our DFT code for the band gap and the permittivities, our DFT code for the step to the valence-band top, our DFT code for the search for higher spins, and pydefect 0.10.1 for the correction", "known_error": "Four deep acceptors' levels were 0.4 to 1.2 eV deeper than measured. Any check of this hybrid's levels against measurement, here or in the notes, used r²SCAN's step from the supercell's highest filled level to the valence-band top. None was repeated with the hybrid's own step, which is used here. That step is calculated in our DFT code, and is taken to be the same in VASP."}, "notes": ["This method has missed carriers that trap themselves on low-spin Co in its oxides, so it may miss one on Pt here, and a level near a band edge may in truth be deeper.", "Only the nearest neighbours are listed, so longer bonds may be left out.", "The remaining notes are on the crystal's structure and ground state.", "The gap in r²SCAN is typically 20 to 30% too narrow, by our tests."], "caution": "Some of these results are doubtful; see the notes after them.", "structure": {"cell": {"a": 3.709, "b": 10.748, "c": 11.309}, "sites": [["Na", "4a", 0, 0.0618, 0], ["Na", "4a", 0, 0.3253, 0.2287], ["Pt", "4a", 0, 0.3632, 0.882], ["Se", "4a", 0, 0.0511, 0.2611], ["Se", "4a", 0, 0.2225, 0.503]], "relaxed_in": "r²SCAN", "starting_structure": "a calculated one from the Materials Project"}, "values": {"host_band_gap_eV": 2.38, "stable_charges": [1, 0, -1], "transition_levels": [{"charges": "+1/0", "above_valence_band_eV": null, "below_conduction_band_eV": null}, {"charges": "0/-1", "above_valence_band_eV": 1.35, "below_conduction_band_eV": 1.03}]}, "ground_state": {"method": "r²SCAN", "program": "our DFT code", "energy_above_hull_meV_per_atom": 0, "magnetic_order": "none"}, "notes_on_the_results": {"notes": ["Charges from +1 to −1 were calculated, in a supercell of 50 atoms whose images lie 10.7 Å apart. There, at one mean-value k-point, away from Γ, VASP relaxed ten defect structures with PBEsol, and then, with r²SCAN, the best at each charge that the defect held. A relaxation stops, often at its first step in the second functional, once it is predicted to gain under 4 meV more in the first or 8 meV in the second, and that gain is counted. One that runs out of steps may have up to 50 meV left. The size correction (after Kumagai and Oba) uses a static permittivity of 7.9 to 16.2 by axis. Of two sites it is on the one that is lowest at a charge of −1, by 0.04 eV in PBEsol. Its other charges were started only there, and on another site its levels may differ.", "VASP then ran DD-RSH-CAM on three of the defect's structures and on the perfect cell, with the atoms held. Those are the states that were stable in r²SCAN or might become so, and the hybrid hasn't tested any other charge. The valence-band top is the perfect cell's highest level, moved by DD-RSH-CAM's own step from its k-point to the true top, and the gap of 2.4 eV is DD-RSH-CAM's by our DFT code. These values leave out spin–orbit coupling, which narrows the ground state's gap by 0.02 eV. The step from the perfect cell's highest filled level to the valence-band top is 0.25 eV, by two DD-RSH-CAM runs in our DFT code on r²SCAN's structures: the perfect supercell at its one k-point, and the crystal's own cell on a k-mesh. Having only one k-point shifts that level, usually downwards through the exact exchange, and counting the step from it cancels that error. DD-RSH-CAM's share of exact exchange falls from 100% at short range to 15% at long range, which is the inverse of the crystal's electronic permittivity, and is half way between at 0.4 Å. Where a band edge is made of d levels whose shell isn't full, DD-RSH-CAM's gap can be far too wide: by 1 to 3 eV in the monoxides from MnO to NiO (Liu et al., 2020, J. Phys.: Condens. Matter 32, 015502). In our tests it is 0.7 eV too wide in TiO₂, whose shell is empty, and in LiCoO₂, whose cobalt has no moment, it is 6.5 eV where HSE06 gives 4.2.", "As the Fermi level rises through the gap, the defect's charge goes from +1 to 0, then −1. (0/−1) lies 1.35 eV above the valence-band top and 1.03 eV below the conduction-band bottom.", "At a charge of −1, it has 2 Pt at 2.46 Å and 6 Na at 2.95 to 3.21 Å, where Se had 2 Pt at 2.48 Å and 6 Na at 2.97 to 3.29 Å. At a charge of 0, with one unpaired electron and 53% of the atoms' spin on one As, it has 2 Pt at 2.40 Å and 6 Na at 3.02 to 3.29 Å, where Se had 2 Pt at 2.48 Å and 6 Na at 2.97 to 3.29 Å. At a charge of +1, it has 2 Pt at 2.36 Å and 4 Na at 3.00 to 3.24 Å, where Se had 2 Pt at 2.48 Å and 6 Na at 2.97 to 3.29 Å (of which 2 Na are now 3.50 Å away).", "Where a closed shell's last filled and first empty orbitals lay close in energy and were at least partly localised, our DFT code relaxed it in r²SCAN both without spin and as a triplet. For the charge of +1, where they lay 0.22 eV apart, the triplet puts a hole into the valence band, and so isn't counted as a state of the defect; its total energy is 0.03 eV higher than the closed shell's. With the true, wider gap the defect might hold such a triplet, so the spin at +1 is unsure in r²SCAN. Our DFT code then ran DD-RSH-CAM on both spins, each held at its own structure in r²SCAN. In DD-RSH-CAM the triplet at +1 is 0.05 eV higher than the closed shell. That is too near for DD-RSH-CAM to settle the spin. At the closed shell's structure instead, the triplet lies 0.10 eV higher than the closed shell. No state with opposed spins and no net moment was sought.", "The level (+1/0) lies so near the valence-band top that the charge +1 may not be stable.", "With two or more holes, this defect may have a lower structure than the search found, since the atoms around it can then bond or move in more ways than were tried. So the values that this is likeliest to change aren't given, and the others are for the structures that were found.", "The remaining notes are on the crystal's structure and ground state.", "An estimate puts this formula's other structure higher. It rests on a stored DFT result in our DFT code's r²SCAN+rVV10, shifted by a fit to the scale of our DFT code's r²SCAN. Only the shift depends on a structure that a learned potential relaxed."]}, "run_times": {"this_property": ["Our DFT code, r²SCAN DFPT permittivity and Born charges with their ground state (10 atoms, 80 k-points, further k-points of its own for the field's response): 47 s on 16 vCPUs (AMD EPYC).", "Our DFT code, RPA@r²SCAN dielectric matrix at one q-point with its ground state (10 atoms, 3 k-points, 940 empty bands, 150 eV screening cutoff): 36 s on 16 vCPUs (Intel Xeon).", "Our DFT code, DD-RSH-CAM single point (10 atoms, 96 k-points): 1.7 min on 16 vCPUs (AMD EPYC).", "Our DFT code, DD-RSH-CAM's screened stand-in single point with band energies (10 atoms, 96 k-points, bands at 4 k-points): 4.1 min on 16 vCPUs (Intel Xeon).", "Our DFT code, r²SCAN single point (10 atoms, 48 k-points): 9 s on 4 vCPUs (AMD EPYC).", "Our DFT code, HSE06 single point with band energies (10 atoms, 96 k-points, bands at 4 k-points): 2.0 min on 16 vCPUs (AMD EPYC).", "Our DFT code, r²SCAN single point with band energies (10 atoms, 96 k-points, bands at 4 k-points): 14 s on 4 vCPUs (AMD EPYC).", "Our DFT code, r²SCAN DFPT Γ-point phonons, permittivity and Born charges with their ground state (10 atoms, 80 k-points, further k-points of its own for the field's response): 51 s on 16 vCPUs (AMD EPYC).", "pydefect, finite-size charge corrections, 14 runs: 2 to 3 s each on 4 vCPUs, summing to 30 s.", "Our DFT code, r²SCAN relaxation of a supercell's atoms, to compare its spins, 2 runs (50 atoms, 1 k-point): 1.8 min (1 step) and 9.6 min (spin-polarised, 4 steps) on 4 vCPUs (Intel Xeon).", "Our DFT code, DD-RSH-CAM single point of a supercell, to compare its spins, 3 runs (50 atoms, 1 k-point): from 2.1 min to 12 min (spin-polarised) on 4 vCPUs (Intel Xeon), summing to 27 min.", "Our DFT code, DD-RSH-CAM single point of the perfect supercell for the step to the valence-band top (50 atoms, 1 k-point): 39 s on 16 vCPUs (Intel Xeon).", "Our DFT code, DD-RSH-CAM single point with band edges for the step to the valence-band top (10 atoms, 105 k-points): 64 s on 16 vCPUs (Intel Xeon).", "Its runs, timed or not, include those on the perfect crystal, and the semilocal search for the defect's structures."]}}